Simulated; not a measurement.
{"formula": "CeAm5N6", "space_group": "C2/m", "property": "band gap", "method": {"name": "HSE06, without phonons or spin–orbit coupling", "program": "dft"}, "notes": ["HSE06 exaggerates a metal's splitting of the spins, and can make a half-metal of one that really has no such gap, or no moments.", "The calculation keeps the crystal's symmetry, so it could miss a gap that needs orbitals or charges to order, or atoms to pair.", "The remaining notes are on the crystal's structure and ground state.", "Nearly all the compounds of Am from which the hull is built are copies of like elements' compounds, so a missing competing phase is likelier than usual.", "r²SCAN leaves the 4f electron of trivalent Ce at the Fermi level, which can make an insulator a metal. A partly filled 4f shell has several states in r²SCAN, and a calculation can end in one that is up to 0.1 eV per atom above the lowest.", "A partly filled 5f shell has several states in r²SCAN, and a calculation can end in one that is up to 0.1 eV per atom above the lowest, with another gap and another ranking of the magnetic orders. In our tests, r²SCAN's volumes for metals with moments on americium ran from 4 to 15% too large. In our tests against measurement, r²SCAN bound trivalent americium too weakly, by about 0.8 eV for each Am atom, and tetravalent by 0.4. So it can make americium divalent where it really isn't.", "The ground state's moments on americium are the spins alone, without the orbital moments that spin–orbit coupling brings. In trivalent americium, the usual kind, the orbital moment cancels the spin, so americium may really have no moment.", "DFT can miss strong correlation in the 5f bands of americium, so the real states at the Fermi level may be quite different.", "r²SCAN can give a metal moments that are too large, or that the real one lacks, and can choose the wrong order."], "caution": "Some of these results are doubtful; see the notes after them.", "structure": {"cell": {"a": 6.143, "b": 10.641, "c": 6.15, "beta": 109.39}, "sites": [["Ce", "2a", 0, 0, 0], ["Am", "2d", 0, 0.5, 0.5], ["Am", "4g", 0, 0.3334, 0], ["Am", "4h", 0, 0.1681, 0.5], ["N", "4i", 0.2465, 0, 0.749], ["N", "8j", 0.2476, 0.1661, 0.246]], "relaxed_in": "r²SCAN", "starting_structure": "a guess, made by putting other elements into another crystal's structure, with its cell estimated from like compounds, by learned potentials and a fit to DFT's volumes"}, "values": {"band_gap_eV": 0.0, "gap_of_one_spin_eV": 1.71}, "ground_state": {"method": "r²SCAN", "program": "dft", "energy_above_hull_meV_per_atom": 3, "band_gap_eV": 0.0, "band_gap_with_spin_orbit_eV": 0.0, "magnetic_order": "ferromagnetic"}, "notes_on_the_results": {"notes": ["It is a half-metal in HSE06: the minority spin has a gap of 1.71 eV, with the Fermi level about 1.5 eV above the gap's lower edge.", "HSE06's state is the lower of two that were found with the d or f orbitals filled differently, by 11 meV per atom.", "In r²SCAN it is a half-metal too.", "The remaining notes are on the crystal's structure and ground state.", "Spin–orbit coupling takes the ground state's density of states at the Fermi level from 0.70 to 1.18 per eV per atom. So large a change may come from a sharp peak, and is then unreliable."], "on_the_method": {"known_error": "In our tests HSE06 and r²SCAN disagreed on which magnets are half-metals, as on Co₂MnSi and Co₂FeSi, and we have no test of one spin's gap against measurement."}}, "run_times": {"this_property": ["HSE06 single point with band energies, 2 runs (12 atoms, 100 k-points, bands at 15 k-points, spin-polarised): 37 min to 1.8 h each on 16 vCPUs (Intel Xeon).", "PBEsol+U single point, 3 runs (12 atoms, 18 k-points, spin-polarised): 28 s to 5.8 min each on 4 vCPUs (Intel Xeon), summing to 7.8 min.", "PBEsol+U search for the lowest filling of the orbitals (12 atoms, 18 k-points, spin-polarised, light settings): 11 min on 4 vCPUs (Intel Xeon).", "Together these used 39 vCPU-hours."]}}